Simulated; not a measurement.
{"fragment": "AlH3(N(CH3)3)", "formula": "AlC3H12N", "covered_by": "Cl*, 6 in the cell, or 6.0 a nm²", "face": "Rh(111)", "about": "Part of a network of reactions for the thermal atomic layer deposition of Rh on itself. The slab was cut from the crystal at rev-vdW-DF2's lattice (a = 3.811 Å), and is 6.6 Å thick, with its lowest 50% of atoms held. In rev-vdW-DF2's tests of this slab with Cl, CO and an adatom, a finer k-mesh than the energies' moved an energy of adsorption by up to 0.01 eV (0.6%), a wider cell (where the site was the same) by 0.04 eV (2.1%), and more held layers by 0.06 eV (3.0%), where the percentages are of those energies' mean size. The clean slab has no moment in rev-vdW-DF2, but r²SCAN+rVV10 has a magnetic state that is 3 meV an atom lower, which isn't used.", "method": "Plane-wave PAW DFT in our DFT code. rev-vdW-DF2 made the structures and vibrations, from starts that learned potentials proposed, and r²SCAN+rVV10, optB88-vdW and RPBE are single points on those structures. optB88-vdW is close kin to rev-vdW-DF2, so their agreement shows little. RPBE has no dispersion, so it binds large fragments too weakly, to the slab and to each other. A star marks what is adsorbed. Energies are electronic, with no zero-point energy unless they say so. PET-MAD ran with D3 dispersion. The slab is Rh64, with its lowest 32 atoms held, in a cell of 1.01 nm² by 25 Å, with a dipole correction. Its k-mesh is 2×2 shifted for structures and 3×3 shifted for energies, which are extrapolated from a Gaussian smearing of 0.2 eV. Each energy had a search for lower electronic states. rev-vdW-DF2's also tested for a magnet, and the other methods have spin only where it found one. In a bond or a structure the slab's atoms are marked (s) and the layer's (l), and z is from the slab's highest atom under the layer alone. Atoms count as bonded within 1.22 times the sum of their covalent radii plus 0.1 Å, and hollows of different stacking aren't told apart. Wavenumbers are with the slab held still, so by the reduced mass the stretch of a bond to one of its atoms is too low, by up to about half where that atom is much the lighter. The layer is held still too, so the stretch of a heavy atom's bond to one of its light atoms can be several times too low. The layer's copies are spectators, and whatever the equation names is added to them. Every structure has that same count, which stay whole on the slab but are arranged anew, and its energy is taken against the layer alone, as its own search arranged it, which needn't be the lowest way. What is added can squeeze the spectators into the rest of a small cell, which can cost more than on a wide face at this coverage. Only a metal atom that is added, bare or in a complex, may bond to spectators, and not if one of its ligands is their like. Any other bond to one counts as another species, and so as another step. Whether such a layer would form, or last at a process's temperature, isn't tested here.", "the_layer_alone_in_rev-vdW-DF2": {"copies_by_their_bonds": {"Cl to 3 Rh": 4, "Cl to 2 Rh": 2}}, "known_errors": ["Against 9 binding energies of H, O and small molecules on Ru, Rh and Ir, derived from measurements, the mean absolute error was 0.33 eV (29% of the mean size) in rev-vdW-DF2, 0.49 (43%) in r²SCAN+rVV10, 0.33 (29%) in optB88-vdW and 0.29 (25%) in RPBE. In rev-vdW-DF2, all of them were too strong. RPBE's error is mostly that of NH₃ and two alkanes, which it binds too weakly or not at all. In rev-vdW-DF2, 7 differences between them of over 0.2 eV (0.61 on average) were 25% off, and 100% had the right sign. So rev-vdW-DF2 missed our pass mark (0.2 eV and 25%, with differences under 50% off and 85% right in sign). Trends between faces are barely tested. No measured case had a halogen, a precursor or a large ligand, or was on Mo or a compound.", "In all 26 whole reactions that were checked against tabulated enthalpies (of metal halides, carbonyls and RuO₄), all four methods put the way from the gaseous precursor to the film too far uphill, by a mean 1.6 to 1.9 eV a molecule (47% to 57% of the mean size). Their spread doesn't show this error, and how it's shared among the steps is unknown.", "That check is of clean faces. Among spectators only two values were checked, water's binding among O on Ru and CO's barrier to burning among O on Rh (with 0.44 of a layer, against the measured 0.5), and the mean absolute error was 0.18 eV (20% of the mean size) in rev-vdW-DF2, 0.33 (37%) in r²SCAN+rVV10, 0.18 (21%) in optB88-vdW and 0.27 (30%) in RPBE. These are too few for a pass.", "A lower arrangement may exist. A fragment that is no step's reactant has seldom had such a start.", "Of 161 random states and tops on covered faces, a search twice as long from another seed found one lower by over 0.1 eV for 29 (18%), by 1.12 eV at most, and only a higher one for 25. It found one for 1 of the 2 that had none.", "In 14 random cases with no spin in the narrower cells, VASP's r²SCAN+rVV10 gave the saddles' heights over their two ends within 0.008 eV of this program's on average (1.0% of their mean size), and 0.04 eV at worst."], "search": "The learned potential PET-MAD relaxed 56 starts, and then 32 changes to the lowest. The starts brought the free molecule down onto the layer or into a hole in it, or took its poses from the clean face, so a lower form may lie behind a barrier. Some were set aside, as it broke up (12 starts). Another learned potential relaxed the lowest again. DFT relaxed 5 of the proposed structures.", "reaction": "AlH3(N(CH3)3)(g) → AlH3(N(CH3)3)*", "its_energy_eV": {"covered": {"rev-vdW-DF2": -3.5, "r²SCAN+rVV10": -4.02, "optB88-vdW": -3.5, "RPBE": -2.12, "range": "1.90 eV, 58% of their mean size (0.52 eV without RPBE)", "signs": "agree"}, "clean": {"rev-vdW-DF2": -4.02, "r²SCAN+rVV10": -4.65, "optB88-vdW": -3.84, "RPBE": -2.84}}, "rise_from_the_clean_face_eV": {"rev-vdW-DF2": 0.52, "r²SCAN+rVV10": 0.62, "optB88-vdW": 0.33, "RPBE": 0.71, "range": "0.38 eV, 70% of their mean size (0.29 eV without RPBE)", "signs": "agree"}, "entrance": "PET-MAD pressed the molecule through the layer onto the slab and lifted it off in several ways, and DFT relaxed only the highest point of the lowest one or two, with the height of its centre held and springs that keep its bonds from stretching far, which can raise it. A point whose layer then moved by over 0.8 Å is passed over, so the easiest way in may be lower. It lay 3.1 Å from the slab, and at -0.53 eV against the free molecule in rev-vdW-DF2. So no clear barrier over the gas was seen, but the potential may hide one further in. The layer moved by up to 0.3 Å in that relaxation, so a point further in may lie higher.", "in_rev-vdW-DF2": {"bonded": "Al to 3 Rh; H to 1 Rh (×3)", "bonded_on_the_clean_face": "Al to 3 Rh; H to 1 Rh (×3)", "bonds_to_the_slab_Å": {"Al1–Rh(s)": [2.4, 2.4, 2.42], "H15–Rh(s)": [1.64], "H16–Rh(s)": [1.64], "H17–Rh(s)": [1.65]}, "own_bonds_Å": {"Al1–N6": 1.97, "C2–N6": 1.49, "N6–C7": 1.5, "N6–C11": 1.49, "Al1–H15": 1.84, "Al1–H16": 1.83, "Al1–H17": 1.87}, "bader_charge_e": 1.25, "bader_charges_e": {"Al1": 2.23, "C2": 0.27, "N6": -1.17, "C7": 0.25, "C11": 0.26}, "work_function_eV": {"the_layer_alone": 5.45, "with_it": 4.0}, "wavenumbers_cm-1": "58 70 75 158 160 163 257 269 274 300 307 393 400 404 407 411 418 567 796 864 925 952 967 973 1042 1088 1091 1222 1225 1234 1398 1400 1430 1434 1436 1438 1459 1462 1466 1710 1734 1763 2929 2931 2935 3010 3011 3016 3035 3036 3037", "to_the_nearest_spectators_Å": ["H16–Cl(l) 2.56", "H15–Cl(l) 2.58", "H10–Cl(l) 3.01"], "structure_Å": "Al1 0.00 0.00 1.79; C2 -1.30 0.41 4.28; H3 -1.28 0.43 5.38; H4 -1.52 1.42 3.90; H5 -2.08 -0.29 3.93; N6 0.02 -0.04 3.76; C7 0.30 -1.43 4.22; H8 0.27 -1.47 5.32; H9 -0.47 -2.11 3.80; H10 1.29 -1.74 3.86; C11 1.10 0.87 4.25; H12 1.14 0.83 5.35; H13 0.88 1.90 3.93; H14 2.07 0.56 3.83; H15 1.55 -0.98 1.61; H16 -1.62 -0.85 1.61; H17 -0.09 1.86 1.65; Rh(s) 1.39 -0.80 0.00; Rh(s) -0.02 1.62 0.02; Rh(s) -1.40 -0.80 -0.01; Cl(l) -2.75 -3.01 2.39; Cl(l) 4.00 -0.85 2.39; Cl(l) 1.24 -3.99 1.86"}, "doubts": ["Some of these results are doubtful; see the notes after them."], "notes_on_the_results": {"doubts": ["In rev-vdW-DF2 3 of 5 starts of AlH3(N(CH3)3)* didn't stay as they were. The lowest of those became AlH2(N(CH3)3)* + H*, 0.61 eV below the given state, which may be short-lived.", "On PET-MAD 12 of 56 starts of AlH3(N(CH3)3)* broke up, so it may split where it reaches the slab, as most of those starts put it in a ready hole in the layer. Its state is only the lowest that stayed whole.", "On PET-MAD 73 of 112 starts of AlH3(N(CH3)3)* on the clean face broke up, so it may split as it lands. Its state is only the lowest that stayed whole."]}, "run_times": ["a search for a fragment's layers with the learned potential PET-MAD (80 atoms): 1,320 s on 16 vCPUs (AMD EPYC).", "anneals by molecular dynamics, and relaxations with a learned potential, and not DFT (70 atoms): 82 s on one shared H100.", "relaxations with a learned potential, and not DFT, 2 runs (70 to 87 atoms): 1 to 2 s each on one shared H100.", "rev-vdW-DF2 relaxation of a slab in our DFT code, 9 runs (70 to 87 atoms): 43 to 1,226 s each on 16 vCPUs (AMD EPYC, Intel Xeon).", "rev-vdW-DF2 single point on a slab in our DFT code, with a search for lower electronic states, 7 runs (70 to 87 atoms): 23 to 589 s each on 16 vCPUs (AMD EPYC, Intel Xeon).", "a search for a fragment's poses with the learned potential PET-MAD (81 atoms): 1,325 s on 16 vCPUs (AMD EPYC).", "a search for a fragment's poses among spectators with the learned potential PET-MAD (87 atoms): 1,614 s on 16 vCPUs (Intel Xeon).", "r²SCAN+rVV10 single point on a slab in our DFT code, with a search for lower electronic states, 4 runs (70 to 87 atoms): 138 to 556 s each on 16 vCPUs (AMD EPYC, Intel Xeon).", "optB88-vdW single point on a slab in our DFT code, with a search for lower electronic states, 4 runs (70 to 87 atoms): 36 to 145 s each on 16 vCPUs (AMD EPYC, Intel Xeon).", "RPBE single point on a slab in our DFT code, with a search for lower electronic states, 4 runs (70 to 87 atoms): 34 to 154 s each on 16 vCPUs (AMD EPYC, Intel Xeon).", "rev-vdW-DF2 force constants of an adsorbate by finite differences in our DFT code, 3 runs (87 atoms): 611 to 1,309 s each on 16 vCPUs (AMD EPYC, Intel Xeon).", "rev-vdW-DF2 relaxation with a molecule's height held in our DFT code, with the learned potential PET-MAD choosing the steps, 2 runs (87 atoms): 180 to 196 s each on 16 vCPUs (Intel Xeon)."]}